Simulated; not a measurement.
{"fragment": "AlCpCl2", "formula": "AlC5H5Cl2", "abbreviations": {"Cp": "cyclopentadienyl, C5H5"}, "face": "γ-TiAl(110)", "about": "Part of a network of reactions for the thermal atomic layer deposition of TiAl on itself. The slab was cut from the crystal at rev-vdW-DF2's lattice (a = 2.808, c = 4.064 Å), and is 8.4 Å thick, with its lowest 57% of atoms held and Al outermost. Its indices are those of the usual four-atom cell, whose a is √2 times that one. In rev-vdW-DF2 it had the lowest surface energy, by only 1 to 3%, of 8 endings of 5 low-index faces that aren't polar, each in its smallest cell, at chemical potentials midway between those of the film's equilibria with its two neighbouring solids. In rev-vdW-DF2's tests of this slab with Cl, CO and an adatom, a finer k-mesh than the energies' moved an energy of adsorption by up to 0.02 eV (1.3%), a wider cell (where the site was the same) by 0.02 eV (1.4%), and more held layers by 0.09 eV (6.0%), where the percentages are of those energies' mean size. The film is taken to be this form of the crystal, though it may grow in another, or be amorphous. The clean slab has no moment in rev-vdW-DF2, but r²SCAN+rVV10 has a magnetic state that is 5 meV an atom lower, which isn't used.", "method": "Plane-wave PAW DFT. rev-vdW-DF2 made the structures and vibrations, from starts that learned potentials proposed, and r²SCAN+rVV10, optB88-vdW and RPBE are single points on those structures. optB88-vdW is close kin to rev-vdW-DF2, so their agreement shows little, and RPBE has no dispersion, so it binds large fragments too weakly. A star marks what is adsorbed. Each fragment is alone in its cell on a clean face, where a film that grows is crowded and rough. Energies are electronic, with no zero-point energy unless they say so. The slab is Al48Ti36, with its lowest 48 atoms held, in a cell of 1.37 nm² by 25 Å, with a dipole correction. Its k-mesh is 2×2 shifted for structures and 3×3 for energies, which are extrapolated from a Gaussian smearing of 0.2 eV. Each energy had a search for lower electronic states. rev-vdW-DF2's also tested for a magnet, and the other methods have spin only where it found one. Free molecules and solids were relaxed in rev-vdW-DF2 too, in cells and meshes of their own, and each method has one cutoff for them and the slab. Atoms count as bonded within 1.22 times the sum of their covalent radii plus 0.1 Å, and hollows of different stacking aren't told apart. Wavenumbers are with the slab held still, so by the reduced mass the stretch of a bond to one of its atoms is too low, by up to about half where that atom is much the lighter.", "search": "The learned potential PET-MAD relaxed 112 starts, which were made by docking it at random sites. It then tried 96 changes to the lowest. Another learned potential relaxed 144 more starts. DFT relaxed 5 of the proposed structures.", "known_errors": ["Against 9 binding energies of H, O and small molecules on Ru, Rh and Ir, derived from measurements, the mean absolute error was 0.33 eV (29% of the mean size) in rev-vdW-DF2, 0.49 (43%) in r²SCAN+rVV10, 0.33 (29%) in optB88-vdW and 0.29 (25%) in RPBE. In rev-vdW-DF2, all of them were too strong. RPBE's error is mostly that of NH₃ and two alkanes, which it binds too weakly or not at all. In rev-vdW-DF2, 7 differences between them of over 0.2 eV (0.61 on average) were 25% off, and 100% had the right sign. So rev-vdW-DF2 missed our pass mark (0.2 eV and 25%, with differences under 50% off and 85% right in sign). Trends between faces are barely tested. No measured case had a halogen, a precursor or a large ligand, or was on Mo or a compound.", "In all 26 whole reactions that were checked against tabulated enthalpies (of metal halides, carbonyls and RuO₄), all four methods put the way from the gaseous precursor to the film too far uphill, by a mean 1.6 to 1.9 eV a molecule (47% to 57% of the mean size). Their spread doesn't show this error, and how it's shared among the steps is unknown.", "A random 75 early fragments were searched again, about three times as hard and from another seed. In rev-vdW-DF2 that found a state over 0.1 eV lower (3% of a mean formation energy) in 6 of them, by at most 0.8 eV. The larger ones among them had had about 50 to 65 starts on PET-MAD, where later ones have 112."], "first_starts_that_became_something_else_on_PET-MAD": {"AlCpCl* + Cl*": 26, "Al(cyclo[CCHCHCHCH])Cl2* + H*": 4, "Al(Cp)* + 2 Cl*": 1, "Al(CHCHCHCHCH)Cl2*": 1, "others": 1}, "adsorption_energy_eV": {"reaction": "AlCpCl2(g) → AlCpCl2*", "rev-vdW-DF2": -2.03, "r²SCAN+rVV10": -2.03, "optB88-vdW": -2.05, "RPBE": -0.83, "range": "1.22 eV, 70% of their mean size (0.02 eV without RPBE)", "signs": "agree"}, "formation_energy_eV": {"reaction": "Al(solid) + 5 CH4(g) + 2 HCl(g) → AlCpCl2* + 8.5 H2(g)", "rev-vdW-DF2": 1.62, "r²SCAN+rVV10": 2.19, "optB88-vdW": 1.37, "RPBE": 3.6, "range": "2.23 eV, 102% of their mean size (0.82 eV without RPBE)", "signs": "agree"}, "desorption": {"about": "Whole, by detailed balance with an ideal gas, assuming that every collision sticks with no barrier, on 15 sites a nm². It may react sooner. The adsorbate's atoms vibrate harmonically on a rigid slab, with imaginary modes and those under 50 cm⁻¹ raised to that, which understates the entropy of what is loosely bound.", "°C": [200, 300, 400], "rev-vdW-DF2_zero_point_change_on_adsorbing_eV": -0.02, "free_energy_of_adsorption_at_10_Pa_eV": {"rev-vdW-DF2": [-0.68, -0.41, -0.14], "r²SCAN+rVV10": [-0.67, -0.4, -0.13], "optB88-vdW": [-0.7, -0.43, -0.16], "RPBE": [0.53, 0.8, 1.07]}, "log10_rate_constant_per_s": {"rev-vdW-DF2": [-3.4, 0.2, 2.7], "r²SCAN+rVV10": [-3.4, 0.2, 2.7], "optB88-vdW": [-3.7, 0.0, 2.5], "RPBE": [9.4, 10.8, 11.7], "range": [13.1, 10.8, 9.2], "range_without_RPBE": [0.3, 0.2, 0.2]}}, "in_rev-vdW-DF2": {"bonded": "Al to 4 Al and 1 Ti; Cl to 1 Al (×2)", "bonds_to_the_slab_Å": {"Al1–Ti(s)": [2.68], "Al1–Al(s)": [2.79, 2.79, 3.04, 3.05], "Cl12–Al(s)": [2.38], "Cl13–Al(s)": [2.38]}, "own_bonds_Å": {"C2–C4": 1.4, "C4–C6": 1.44, "C6–C8": 1.39, "Al1–C10": 2.1, "C2–C10": 1.45, "C8–C10": 1.45, "Al1–Cl12": 2.42, "Al1–Cl13": 2.42}, "bader_charge_e": -1.34, "bader_charges_e": {"Al1": 1.1, "C2": -0.11, "C4": -0.15, "C6": -0.13, "C8": -0.11, "C10": -0.46, "Cl12": -0.87, "Cl13": -0.87}, "work_function_eV": {"clean": 4.29, "with_it": 4.34}, "d_band_centre_of_the_bonded_atoms_when_clean_eV": 1.13, "largest_move_of_a_slab_atom_Å": 0.17, "wavenumbers_cm-1": "40 61 72 77 111 124 135 156 157 166 197 209 257 276 383 578 610 748 760 770 821 825 864 876 976 999 1042 1055 1106 1236 1319 1368 1402 1453 3084 3116 3122 3131 3138", "poses_and_their_eV_above_it_on_the_structures_mesh": [["Al to 4 Al and 1 Ti; Cl to 1 Al (×2)", 0.0], ["Al to 4 Al and 1 Ti; Cl to 1 Al (×2)", 0.19], ["Al to 3 Al and 1 Ti; C to 1 Al; Cl to 1 Al (×2)", 0.37]], "structure_Å": "Al1 0.00 0.00 1.51; C2 2.00 1.19 2.99; H3 1.66 2.22 3.15; C4 3.25 0.78 2.54; H5 4.09 1.44 2.30; C6 3.29 -0.65 2.55; H7 4.16 -1.26 2.30; C8 2.06 -1.12 3.00; H9 1.79 -2.17 3.16; C10 1.20 0.01 3.24; H11 0.37 -0.01 3.96; Cl12 -1.49 -1.67 2.43; Cl13 -1.51 1.66 2.44; Ti(s) 0.20 0.01 -1.15; Al(s) 2.29 -1.41 0.08; Al(s) -1.92 -1.45 0.10; Al(s) 2.28 1.42 0.09; Al(s) -1.91 1.46 0.10"}, "run_times": ["a search for a fragment's poses with the learned potential PET-MAD (97 atoms): 1,547 s on 16 vCPUs (Intel Xeon).", "relaxations with a learned potential, and not DFT (97 atoms): 20 s on one shared H100.", "rev-vdW-DF2 relaxation of a slab, 6 runs (84 to 97 atoms): 24 to 460 s each on 16 vCPUs (AMD EPYC, Intel Xeon).", "rev-vdW-DF2 single point on a slab, with a search for lower electronic states, 3 runs (84 to 97 atoms): 22 to 265 s each on 16 vCPUs (AMD EPYC).", "r²SCAN+rVV10 single point on a slab, with a search for lower electronic states, 2 runs (84 to 97 atoms): 85 to 561 s each on 16 vCPUs (AMD EPYC, Intel Xeon).", "optB88-vdW single point on a slab, with a search for lower electronic states, 2 runs (84 to 97 atoms): 35 to 61 s each on 16 vCPUs (AMD EPYC).", "RPBE single point on a slab, with a search for lower electronic states, 2 runs (84 to 97 atoms): 26 to 39 s each on 16 vCPUs (AMD EPYC, Intel Xeon).", "rev-vdW-DF2 force constants of an adsorbate by finite differences in the DFT code, 3 runs (97 atoms): 382 to 1,127 s each on 16 vCPUs (AMD EPYC, Intel Xeon)."]}